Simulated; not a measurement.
{"formula": "NaSn(HPO4)F", "space_group": "Pnma", "property": "electronic permittivity and Born charges", "method": {"name": "HSE06 perturbation theory, with the ions held, on the structure from r²SCAN+rVV10", "program": "dft", "known_error": "In our tests of HSE06 on 19 crystals without moments, the electronic permittivity was typically 2% from the measured one, and at worst 35% too low, but no tested crystal was molecular or hydrogen-bonded."}, "notes": ["The indices and the reflectance, at normal incidence, hold well below the gap and above the vibrations, and the polarisability is by Clausius and Mossotti's relation. A single permittivity is a mean over directions, and the single index and the reflectance follow from the mean electronic permittivity. The principal indices are listed lowest first, and the birefringence is their spread.", "Tensors have x along a and y in the plane of a and b, and a Born tensor is that of the atom at its site's listed position, with a row for each direction of the field. An element's sites are numbered in the structure's order.", "The structure's stability wasn't tested in HSE06.", "The values leave out spin–orbit coupling.", "The remaining notes are on the crystal's structure and ground state.", "The gap in r²SCAN+rVV10 is typically 20 to 30% too narrow, by our tests."], "structure": {"cell": {"a": 4.74, "b": 5.187, "c": 18.553}, "sites": [["Na", "4c", 0.2252, 0.25, 0.008], ["Sn", "4c", 0.286, 0.25, 0.6411], ["H", "4c", 0.1822, 0.25, 0.2557], ["P", "4c", 0.263, 0.25, 0.3714], ["O", "4c", 0.3493, 0.25, 0.2872], ["O", "4c", 0.4461, 0.25, 0.1232], ["O", "8d", 0.0997, 0.5091, 0.9039], ["F", "4c", 0.1645, 0.25, 0.5358]], "relaxed_in": "r²SCAN+rVV10", "starting_structure": "a measured one from the Crystallography Open Database"}, "values": {"electronic_permittivity": 2.87, "refractive_index": 1.69, "principal_refractive_indices": [1.619, 1.719, 1.743], "birefringence": 0.124, "reflectance_below_the_gap": 0.066, "electronic_polarisability_Å3_per_formula_unit": 10.5, "electronic_permittivity_tensor": [[2.95, 0, 0], [0, 3.04, 0], [0, 0, 2.62]], "born_charges_e": [{"site": "Na", "mean": 1.18, "tensor": [[1.07, 0, 0.05], [0, 1.06, 0], [-0.02, 0, 1.4]]}, {"site": "Sn", "mean": 2.8, "tensor": [[2.67, 0, -0.33], [0, 3.48, 0], [-0.13, 0, 2.24]]}, {"site": "H", "mean": 0.68, "tensor": [[0.9, 0, 0.32], [0, 0.43, 0], [0.45, 0, 0.7]]}, {"site": "P", "mean": 3.65, "tensor": [[4.04, 0, 0.58], [0, 3.99, 0], [0.04, 0, 2.93]]}, {"site": "O1", "mean": -1.47, "tensor": [[-1.43, 0, 0], [0, -1.01, 0], [0.08, 0, -1.96]]}, {"site": "O2", "mean": -1.83, "tensor": [[-2.47, 0, 0.1], [0, -2.03, 0], [-0.1, 0, -1.0]]}, {"site": "O3", "mean": -1.9, "tensor": [[-1.96, -0.89, -0.1], [-1.11, -2.56, 0.01], [-0.04, 0.06, -1.18]]}, {"site": "F", "mean": -1.21, "tensor": [[-0.87, 0, -0.35], [0, -0.81, 0], [-0.22, 0, -1.96]]}]}, "ground_state": {"method": "r²SCAN+rVV10", "program": "dft", "energy_above_hull_meV_per_atom": 0, "magnetic_order": "none"}, "notes_on_the_results": {"notes": ["Light that passes straight through the layers has indices of 1.719 and 1.743, which differ by 0.024."]}, "run_times": {"this_property": ["HSE06 single point (36 atoms, 9 k-points): 16 s on 16 vCPUs (AMD EPYC).", "HSE06 DFPT permittivity and Born charges with their ground state (36 atoms, 9 k-points, further k-points of its own for the field's response): 96 s on 16 vCPUs (AMD EPYC).", "Together these used 30 vCPU-minutes."]}}